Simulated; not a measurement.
{"series": "Wet etching by water, with 3 further water molecules: Ge(GeH₃)–GeH₃, with OH or F on the centre", "what_changes": "the number of F groups on the centre", "about": "These values are gathered from the members' own records, and the series may have further members that aren't given here. A pair of members is compared in the methods that have both. The methods disagree on it if two put it in opposite orders, each by more than any stated margin, and it's otherwise too close to tell if one is within that margin. Signs are counted likewise. A percentage is null where the mean size is within the margin. Agreement between methods doesn't show that they're right.", "quantities": [{"quantity": "the free-energy barrier at 25 °C, in kJ/mol, as the largest rise from the separate reactants, their complex or an intermediate", "methods_and_checks": ["Each cluster is a free molecule, whose name gives the bond that breaks after a dash, or as atoms 1 and 2 of its SMILES, and one step's rate isn't a film's etch rate. The functionals' values are def2-TZVPD single points by PySCF 2.15.1, in SMD water unless another continuum is named, on B3LYP-D4's structures, which a learned potential proposed, and with B3LYP-D4's vibrations. Any CCSD(T) is Psi4 1.11's DLPNO, with MP2's correction to the basis limit and ωB97M-V's solvation. The separate reactants are the cluster alone, and the etchant with its waters, each at 1 mol/L but for water, which is pure. Every method's barrier is along the path whose top is the lowest found by ωB97M-V, though it may start from a minimum beside that path, and every method's highest free energy is on that same path, which needn't be the lowest by the other methods. These calculations missed their check against measurements. ωB97M-V's barriers are 13 kJ/mol (17%) off on average for molecules in water, and order 49 of 53 clearly different pairs rightly, but its differences are about as far off as the measured ones are large. Against films' etch rates it's 27 kJ/mol (30%) off for Si, Ge and their compounds, and 44 (54%) too low for metals' oxides. It orders only 24 of 35 clear pairs of films rightly, and wrongly makes nitride faster than silica in dilute HF, and Ge slower than Si in H₂O₂."], "members": [{"member": "Ge(GeH₃)(OH)₂–GeH₃", "note": "Associative.", "ωB97M-V": 135.7, "PBE0-D3(BJ)": 129.7, "r²SCAN-D4": 122.1, "LC-ωPBE-D3(BJ)": 149.9, "ωB97M-V in C-PCM": 140.0}, {"member": "Ge(GeH₃)(OH)F–GeH₃", "note": "Associative.", "ωB97M-V": 138.0, "PBE0-D3(BJ)": 133.1, "r²SCAN-D4": 127.0, "LC-ωPBE-D3(BJ)": 151.8, "ωB97M-V in C-PCM": 144.5}, {"member": "Ge(GeH₃)F₂–GeH₃", "note": "Direct.", "ωB97M-V": 143.7, "PBE0-D3(BJ)": 140.4, "r²SCAN-D4": 133.4, "LC-ωPBE-D3(BJ)": 158.7, "ωB97M-V in C-PCM": 152.3}], "agreement": {"margin": 4.0, "all methods": {"on_each_member's_sign": {"agree": 3, "disagree": 0}, "on_each_pair's_order": {"agree": 2, "disagree": 0, "too_close_to_tell": 1}}, "PBE0-D3(BJ) against ωB97M-V": {"on_each_member's_sign": {"agree": 3, "disagree": 0}, "on_each_pair's_order": {"agree": 2, "disagree": 0, "too_close_to_tell": 1}, "mean_difference": -4.73, "mean_absolute_difference_as_percent_of_the_mean_size": 3.4, "mean_absolute_difference_in_changes_between_members_as_percent_of_their_mean_size": 33.8}, "r²SCAN-D4 against ωB97M-V": {"on_each_member's_sign": {"agree": 3, "disagree": 0}, "on_each_pair's_order": {"agree": 2, "disagree": 0, "too_close_to_tell": 1}, "mean_difference": -11.6, "mean_absolute_difference_as_percent_of_the_mean_size": 8.4, "mean_absolute_difference_in_changes_between_members_as_percent_of_their_mean_size": 41.3}, "LC-ωPBE-D3(BJ) against ωB97M-V": {"on_each_member's_sign": {"agree": 3, "disagree": 0}, "on_each_pair's_order": {"agree": 2, "disagree": 0, "too_close_to_tell": 1}, "mean_difference": 14.3, "mean_absolute_difference_as_percent_of_the_mean_size": 10.3, "mean_absolute_difference_in_changes_between_members_as_percent_of_their_mean_size": 15.0}, "ωB97M-V in C-PCM against ωB97M-V": {"on_each_member's_sign": {"agree": 3, "disagree": 0}, "on_each_pair's_order": {"agree": 2, "disagree": 0, "too_close_to_tell": 1}, "mean_difference": 6.47, "mean_absolute_difference_as_percent_of_the_mean_size": 4.6, "mean_absolute_difference_in_changes_between_members_as_percent_of_their_mean_size": 53.8}}}, {"quantity": "the path's highest free energy above the separate reactants at 25 °C, in kJ/mol", "methods_and_checks": ["Each cluster is a free molecule, whose name gives the bond that breaks after a dash, or as atoms 1 and 2 of its SMILES, and one step's rate isn't a film's etch rate. The functionals' values are def2-TZVPD single points by PySCF 2.15.1, in SMD water unless another continuum is named, on B3LYP-D4's structures, which a learned potential proposed, and with B3LYP-D4's vibrations. Any CCSD(T) is Psi4 1.11's DLPNO, with MP2's correction to the basis limit and ωB97M-V's solvation. The separate reactants are the cluster alone, and the etchant with its waters, each at 1 mol/L but for water, which is pure. Every method's barrier is along the path whose top is the lowest found by ωB97M-V, though it may start from a minimum beside that path, and every method's highest free energy is on that same path, which needn't be the lowest by the other methods. These calculations missed their check against measurements. ωB97M-V's barriers are 13 kJ/mol (17%) off on average for molecules in water, and order 49 of 53 clearly different pairs rightly, but its differences are about as far off as the measured ones are large. Against films' etch rates it's 27 kJ/mol (30%) off for Si, Ge and their compounds, and 44 (54%) too low for metals' oxides. It orders only 24 of 35 clear pairs of films rightly, and wrongly makes nitride faster than silica in dilute HF, and Ge slower than Si in H₂O₂."], "members": [{"member": "Ge(GeH₃)(OH)₂–GeH₃", "ωB97M-V": 135.7, "PBE0-D3(BJ)": 129.7, "r²SCAN-D4": 122.1, "LC-ωPBE-D3(BJ)": 149.9, "ωB97M-V in C-PCM": 140.0}, {"member": "Ge(GeH₃)(OH)F–GeH₃", "ωB97M-V": 138.0, "PBE0-D3(BJ)": 133.1, "r²SCAN-D4": 127.0, "LC-ωPBE-D3(BJ)": 151.8, "ωB97M-V in C-PCM": 144.5}, {"member": "Ge(GeH₃)F₂–GeH₃", "ωB97M-V": 143.7, "PBE0-D3(BJ)": 140.4, "r²SCAN-D4": 133.4, "LC-ωPBE-D3(BJ)": 158.7, "ωB97M-V in C-PCM": 152.3}], "agreement": {"margin": 4.0, "all methods": {"on_each_member's_sign": {"agree": 3, "disagree": 0}, "on_each_pair's_order": {"agree": 2, "disagree": 0, "too_close_to_tell": 1}}, "PBE0-D3(BJ) against ωB97M-V": {"on_each_member's_sign": {"agree": 3, "disagree": 0}, "on_each_pair's_order": {"agree": 2, "disagree": 0, "too_close_to_tell": 1}, "mean_difference": -4.73, "mean_absolute_difference_as_percent_of_the_mean_size": 3.4, "mean_absolute_difference_in_changes_between_members_as_percent_of_their_mean_size": 33.8}, "r²SCAN-D4 against ωB97M-V": {"on_each_member's_sign": {"agree": 3, "disagree": 0}, "on_each_pair's_order": {"agree": 2, "disagree": 0, "too_close_to_tell": 1}, "mean_difference": -11.6, "mean_absolute_difference_as_percent_of_the_mean_size": 8.4, "mean_absolute_difference_in_changes_between_members_as_percent_of_their_mean_size": 41.3}, "LC-ωPBE-D3(BJ) against ωB97M-V": {"on_each_member's_sign": {"agree": 3, "disagree": 0}, "on_each_pair's_order": {"agree": 2, "disagree": 0, "too_close_to_tell": 1}, "mean_difference": 14.3, "mean_absolute_difference_as_percent_of_the_mean_size": 10.3, "mean_absolute_difference_in_changes_between_members_as_percent_of_their_mean_size": 15.0}, "ωB97M-V in C-PCM against ωB97M-V": {"on_each_member's_sign": {"agree": 3, "disagree": 0}, "on_each_pair's_order": {"agree": 2, "disagree": 0, "too_close_to_tell": 1}, "mean_difference": 6.47, "mean_absolute_difference_as_percent_of_the_mean_size": 4.6, "mean_absolute_difference_in_changes_between_members_as_percent_of_their_mean_size": 53.8}}}, {"quantity": "the free energy of the whole reaction with the neutral reagent, between separate molecules with no explicit water at 25 °C, in kJ/mol", "methods_and_checks": ["Each cluster is a free molecule, whose name gives the bond that breaks after a dash, or as atoms 1 and 2 of its SMILES, and one step's rate isn't a film's etch rate. The functionals' values are def2-TZVPD single points by PySCF 2.15.1, in SMD water unless another continuum is named, on B3LYP-D4's structures, which a learned potential proposed, and with B3LYP-D4's vibrations. Any CCSD(T) is Psi4 1.11's DLPNO, with MP2's correction to the basis limit and ωB97M-V's solvation. The separate reactants are the cluster alone, and the etchant with its waters, each at 1 mol/L but for water, which is pure.", "Against eight measured equilibria, ωB97M-V's net reactions are 28 kJ/mol (109%) too favourable for the four in which HF replaces a borate's OH, and 6 (47%) off on average for the rest."], "members": [{"member": "Ge(GeH₃)(OH)₂–GeH₃", "ωB97M-V": -26.6, "PBE0-D3(BJ)": -15.2, "r²SCAN-D4": -27.3, "LC-ωPBE-D3(BJ)": -22.6, "CCSD(T)": -22.3, "ωB97M-V in C-PCM": -28.3}, {"member": "Ge(GeH₃)(OH)F–GeH₃", "ωB97M-V": -24.2, "PBE0-D3(BJ)": -12.7, "r²SCAN-D4": -24.4, "LC-ωPBE-D3(BJ)": -20.5, "CCSD(T)": -19.8, "ωB97M-V in C-PCM": -25.9}, {"member": "Ge(GeH₃)F₂–GeH₃", "ωB97M-V": -24.4, "PBE0-D3(BJ)": -12.7, "r²SCAN-D4": -24.2, "LC-ωPBE-D3(BJ)": -21.0, "CCSD(T)": -20.1, "ωB97M-V in C-PCM": -26.5}], "agreement": {"margin": 4.0, "all methods": {"on_each_member's_sign": {"agree": 3, "disagree": 0}, "on_each_pair's_order": {"agree": 0, "disagree": 0, "too_close_to_tell": 3}}, "PBE0-D3(BJ) against ωB97M-V": {"on_each_member's_sign": {"agree": 3, "disagree": 0}, "on_each_pair's_order": {"agree": 0, "disagree": 0, "too_close_to_tell": 3}, "mean_difference": 11.5, "mean_absolute_difference_as_percent_of_the_mean_size": 46.0, "mean_absolute_difference_in_changes_between_members_as_percent_of_their_mean_size": null}, "r²SCAN-D4 against ωB97M-V": {"on_each_member's_sign": {"agree": 3, "disagree": 0}, "on_each_pair's_order": {"agree": 0, "disagree": 0, "too_close_to_tell": 3}, "mean_difference": -0.233, "mean_absolute_difference_as_percent_of_the_mean_size": 1.5, "mean_absolute_difference_in_changes_between_members_as_percent_of_their_mean_size": null}, "LC-ωPBE-D3(BJ) against ωB97M-V": {"on_each_member's_sign": {"agree": 3, "disagree": 0}, "on_each_pair's_order": {"agree": 0, "disagree": 0, "too_close_to_tell": 3}, "mean_difference": 3.7, "mean_absolute_difference_as_percent_of_the_mean_size": 14.8, "mean_absolute_difference_in_changes_between_members_as_percent_of_their_mean_size": null}, "CCSD(T) against ωB97M-V": {"on_each_member's_sign": {"agree": 3, "disagree": 0}, "on_each_pair's_order": {"agree": 0, "disagree": 0, "too_close_to_tell": 3}, "mean_difference": 4.33, "mean_absolute_difference_as_percent_of_the_mean_size": 17.3, "mean_absolute_difference_in_changes_between_members_as_percent_of_their_mean_size": null}, "ωB97M-V in C-PCM against ωB97M-V": {"on_each_member's_sign": {"agree": 3, "disagree": 0}, "on_each_pair's_order": {"agree": 0, "disagree": 0, "too_close_to_tell": 3}, "mean_difference": -1.83, "mean_absolute_difference_as_percent_of_the_mean_size": 7.3, "mean_absolute_difference_in_changes_between_members_as_percent_of_their_mean_size": null}}}]}